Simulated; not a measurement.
{"formula": "Pd2Ge", "space_group": "Pnma", "property": "band gap", "method": {"name": "HSE06, without phonons or spin–orbit coupling", "program": "dft", "known_error": "In our tests HSE06 closed several narrow gaps, of up to 0.3 eV, and an optical one of 0.75 eV. A zero can also be false where the real crystal has a lower symmetry."}, "values": {"band_gap_eV": 0.0}, "structure": {"cell": {"a": 6.465, "b": 3.739, "c": 7.533}, "sites": [["Pd", "4c", 0.0336, 0.25, 0.1603], ["Pd", "4c", 0.1378, 0.25, 0.5705], ["Ge", "4c", 0.2497, 0.25, 0.8751]], "relaxed_in": "r²SCAN", "starting_structure": "a calculated one from the Alexandria database"}, "ground_state": {"method": "r²SCAN", "program": "dft", "energy_above_hull_meV_per_atom": 11, "band_gap_eV": 0.0, "magnetic_order": "none"}, "notes_on_the_results": {"notes": ["The remaining notes are on the crystal's structure and ground state.", "The crystal lies 11 meV per atom above another structure of this formula, one from the Materials Project in space group P-62m."]}, "run_times": {"this_property": ["HSE06 single point with band energies (12 atoms, 108 k-points, bands at 11 k-points): 4.4 min on 16 vCPUs (AMD EPYC)."]}}